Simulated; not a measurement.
{"material": "amorphous SiO₂/largely crystalline HfO₂ with an oxide layer of 50% Ga and 50% Sn", "family": "dipole layers between amorphous silica and largely crystalline hafnia", "design": {"dopant": "Sn", "codopant": "Ga", "share": 50}, "added_cations_1e14_per_cm2": {"Ga": 3.63, "Sn": 3.63}, "method": "Learned potentials made this structure. NEP89 quenched the two films, and PET-MAD relaxed them, and then, with every mass set to 25 u, melted the middle of the stack at 5000 K, held it at 3200 K for 4.5 ps, cooled it to 1400 K in 9 ps and then to 100 K, and relaxed it. r²SCAN at 500 eV (PAW, Γ point, dipole correction) then relaxed it for up to 12 steps, towards 0.12 eV/Å. Atoms tagged 0 stayed where the potentials put them, and those tagged 2 moved as one body. The undoped stacks' and crystalline oxides' values were calculated beforehand in the DFT code, with the same PAW files. A threshold shift is the vacuum step of a blank, which is the same stack with a layer of HfO₂, less this stack's.", "check_against_measurements": "This method missed its check: for six elements, differences between mean shifts were 0.32 V off, where 0.25 was allowed and predicting no change gives 0.44. That supports a large change's direction, and not its size. The other quantities are unchecked. No measured shift was compared for Ga. No measured shift was compared for Sn.", "limits": "There is no silicon channel, gate metal or fixed charge, and the layer was put at the interface by hand. The potentials have no explicit long-range electrostatics. PET-MAD's energies favour large dipoles more than r²SCAN's do, so it probably exaggerates differences between layers. The slab's free faces can set its gap. The melt's height is fixed by an assumed volume for each oxide, which the added thickness mostly repeats.", "note": "This is one small glass. Its step scatters from glass to glass by 0.6 to 1.2 V, depending on the layer, so only the mean of many is a prediction. A state's shares are as the DFT code divides it among the atoms, and another division would give other shares.", "zero_of_the_shifts": "The blank only adds HfO₂ to HfO₂, which should shift nothing, yet its vacuum step lies 0.26 ± 0.05 V from that of the stack with no layer, for an unknown cause. So the zero of these shifts is unsure by about that much, and those from the blank were mostly more negative than the measured ones.", "threshold_shift_of_all_cells_V": {"mean": 0.035, "standard_error": 0.071, "cells": 122, "mean_from_the_stack_with_no_layer": 0.296}, "r2SCAN": {"vacuum_step_hafnia_less_silica_eV": -1.343, "slab_gap_eV": 1.749, "highest_filled_state_shares": {"Si": 0.0, "O": 0.96, "Hf": 0.04, "Sn": 0.0, "Ga": 0.0}, "lowest_empty_state_shares": {"Si": 0.03, "O": 0.5, "Hf": 0.03, "Sn": 0.43, "Ga": 0.0}, "threshold_shift_V": -0.351, "largest_force_left_eV_per_angstrom": 0.302, "dopants": {"Ga": {"effective_coordination_number": 4.24, "oxygen_bond_angstrom": 1.873, "share_of_its_oxygens_on_Si": 0.41, "share_of_its_oxygens_on_Hf": 0.71}, "Sn": {"effective_coordination_number": 4.88, "oxygen_bond_angstrom": 2.022, "share_of_its_oxygens_on_Si": 0.26, "share_of_its_oxygens_on_Hf": 0.68}}, "Si_O_Si_bridges": 39, "oxygens_on_one_Si": 18, "O_O_bonds": 0}, "structure_from_the_learned_potentials": {"cell_angstrom": [10.5, 10.5, 29.0], "elements": "Si O O O O O Si O O O O O Si Si O Si O O O Si O O O Si O Si Si Si O O Si Si O Si Si Si O O O Si Si O Si O O Si O O O O O Si O Si O O O O Si O Si O Si O O O O O O O O O O O O O O O Hf Hf O O O O O Hf Hf Hf Hf O O O O O O O Hf O Hf Hf O Hf O Hf Hf O O O O O Hf O O O O O O Hf O O O Hf O O Hf Hf O Hf O O Hf O Hf Hf O Hf O O O O O O Hf Hf O Sn Ga O O O Sn Sn O Ga O O O O Ga O O O O O Ga Sn", "tags": "1101111100111111100001001000011101100010000010000010101010100010111001111112221212212121112122112122222122211121121221121211111222122122111222111111111111111111111111", "positions_angstrom": [[10.153, 1.506, 11.781], [1.008, 5.708, 13.303], [5.498, 1.942, 7.802], [5.558, 8.733, 11.782], [0.308, 0.112, 12.208], [5.412, 6.192, 10.915], [2.501, 6.836, 9.459], [3.818, 4.543, 15.303], [8.62, 5.064, 6.702], [3.021, 6.167, 8.009], [1.406, 3.708, 14.913], [8.121, 6.217, 12.125], [5.175, 7.769, 10.551], [7.318, 2.505, 12.096], [6.758, 7.854, 13.868], [0.818, 6.158, 11.739], [8.366, 8.902, 12.009], [2.45, 4.68, 5.8], [6.457, 4.384, 8.031], [3.416, 8.642, 6.263], [3.221, 0.674, 7.442], [8.183, 5.724, 9.346], [1.993, 8.897, 7.059], [6.089, 3.212, 6.98], [9.202, 4.072, 14.416], [8.752, 9.887, 7.324], [2.376, 6.126, 6.494], [6.188, 8.374, 7.814], [5.011, 3.895, 5.976], [3.843, 1.676, 9.93], [4.743, 5.274, 12.092], [4.557, 2.188, 11.325], [9.232, 0.253, 6.025], [8.554, 5.26, 10.89], [7.502, 0.514, 17.342], [0.744, 7.982, 7.586], [3.233, 3.182, 7.795], [9.786, 8.64, 7.497], [1.128, 7.639, 9.099], [7.53, 5.58, 7.818], [8.826, 3.444, 6.604], [0.48, 1.343, 7.642], [0.002, 1.269, 6.083], [3.533, 9.895, 5.233], [2.071, 5.869, 10.669], [3.462, 3.5, 6.196], [7.404, 2.807, 6.132], [4.726, 8.61, 7.197], [8.807, 0.345, 8.644], [3.287, 2.171, 5.289], [0.532, 7.734, 11.822], [3.953, 1.818, 8.344], [0.317, 2.687, 12.7], [2.821, 0.724, 5.836], [4.347, 3.804, 11.524], [9.991, 2.781, 5.676], [6.147, 1.939, 11.129], [9.069, 2.975, 8.146], [6.925, 8.967, 12.69], [6.768, 6.92, 7.396], [9.789, 1.638, 8.703], [0.836, 6.633, 6.656], [0.043, 3.157, 14.221], [7.237, 9.408, 7.15], [4.014, 1.396, 12.602], [10.351, 1.849, 10.193], [7.856, 3.844, 11.325], [3.229, 7.18, 5.582], [1.272, 0.677, 5.322], [10.166, 5.231, 11.028], [8.574, 1.503, 12.122], [6.155, 8.365, 9.404], [9.229, 7.155, 17.795], [1.25, 10.283, 19.364], [9.079, 0.226, 17.67], [10.04, 5.388, 23.718], [1.983, 5.394, 23.757], [7.551, 3.646, 21.949], [7.559, 6.084, 13.976], [0.835, 0.138, 23.338], [8.875, 6.579, 15.383], [10.077, 3.638, 21.76], [1.984, 8.887, 23.757], [4.539, 10.018, 14.859], [4.785, 5.4, 23.699], [9.894, 0.304, 19.595], [3.415, 8.892, 22.222], [9.66, 3.68, 19.483], [2.405, 9.046, 18.427], [6.096, 8.732, 19.61], [4.786, 1.899, 23.7], [3.78, 7.281, 17.864], [10.077, 7.14, 21.761], [4.826, 7.144, 21.74], [2.754, 3.657, 17.757], [6.687, 9.976, 16.357], [8.668, 5.396, 22.245], [1.413, 6.197, 16.289], [8.668, 1.896, 22.245], [0.835, 7.14, 23.339], [7.553, 7.148, 21.949], [6.076, 0.148, 23.332], [4.785, 8.897, 23.696], [0.628, 0.261, 15.697], [0.837, 3.639, 23.34], [2.297, 0.14, 21.939], [4.825, 3.643, 21.744], [3.593, 1.517, 19.898], [6.282, 7.146, 16.389], [8.831, 5.459, 20.152], [6.078, 3.647, 23.332], [6.967, 4.605, 15.707], [10.036, 1.926, 15.262], [7.225, 5.397, 23.762], [1.017, 9.13, 16.873], [2.3, 3.643, 21.942], [10.04, 8.896, 23.717], [4.837, 8.476, 16.237], [10.37, 9.061, 14.61], [1.987, 1.889, 23.757], [3.566, 8.87, 20.134], [6.078, 7.147, 23.329], [6.374, 5.906, 18.853], [8.745, 1.934, 20.149], [7.528, 5.98, 17.312], [10.431, 7.523, 16.129], [1.962, 1.284, 17.059], [3.416, 1.892, 22.225], [7.228, 1.899, 23.767], [7.549, 0.149, 21.95], [2.368, 5.613, 18.309], [7.225, 8.899, 23.763], [3.416, 5.395, 22.225], [5.075, 10.437, 19.558], [2.297, 7.143, 21.938], [8.667, 8.898, 22.243], [9.215, 8.891, 20.086], [0.666, 5.058, 19.193], [6.611, 0.819, 18.644], [4.824, 0.146, 21.744], [10.045, 1.889, 23.713], [10.076, 0.136, 21.758], [10.028, 7.042, 19.667], [6.07, 0.803, 14.844], [4.171, 9.866, 17.748], [2.594, 5.936, 14.519], [2.277, 2.066, 18.773], [3.657, 7.864, 9.978], [8.767, 4.059, 17.643], [3.59, 6.092, 12.797], [3.133, 10.115, 13.226], [4.978, 7.102, 19.621], [5.849, 5.045, 13.31], [8.442, 3.302, 15.962], [2.091, 0.884, 14.6], [4.772, 2.276, 15.5], [3.536, 5.658, 19.969], [0.538, 2.229, 19.273], [10.064, 9.0, 12.653], [7.446, 1.773, 16.246], [6.775, 10.437, 13.293], [6.688, 2.597, 13.643], [1.353, 7.402, 18.946], [3.455, 7.628, 15.145], [5.513, 3.867, 14.764], [2.847, 2.707, 15.865]]}, "structure_after_r2SCAN": {"cell_angstrom": [10.5, 10.5, 29.0], "elements": "Si O O O O O Si O O O O O Si Si O Si O O O Si O O O Si O Si Si Si O O Si Si O Si Si Si O O O Si Si O Si O O Si O O O O O Si O Si O O O O Si O Si O Si O O O O O O O O O O O O O O O Hf Hf O O O O O Hf Hf Hf Hf O O O O O O O Hf O Hf Hf O Hf O Hf Hf O O O O O Hf O O O O O O Hf O O O Hf O O Hf Hf O Hf O O Hf O Hf Hf O Hf O O O O O O Hf Hf O Sn Ga O O O Sn Sn O Ga O O O O Ga O O O O O Ga Sn", "tags": "1101111100111111100001001000011101100010000010000010101010100010111001111112221212212121112122112122222122211121121221121211111222122122111222111111111111111111111111", "positions_angstrom": [[10.284, 1.421, 11.631], [1.085, 5.774, 13.267], [5.498, 1.942, 7.802], [5.369, 8.63, 11.817], [0.216, -0.068, 11.906], [5.476, 6.056, 10.763], [2.423, 6.748, 9.437], [4.072, 4.62, 15.222], [8.62, 5.064, 6.702], [3.021, 6.167, 8.009], [1.778, 3.55, 14.538], [8.064, 6.225, 12.11], [5.108, 7.62, 10.483], [7.397, 2.477, 11.908], [6.764, 8.045, 13.84], [0.768, 6.038, 11.671], [8.264, 8.798, 11.698], [2.45, 4.68, 5.8], [6.457, 4.384, 8.031], [3.416, 8.642, 6.263], [3.221, 0.674, 7.442], [8.196, 5.773, 9.332], [1.993, 8.897, 7.059], [6.089, 3.212, 6.98], [9.535, 3.815, 14.138], [8.752, 9.887, 7.324], [2.376, 6.126, 6.494], [6.188, 8.374, 7.814], [5.011, 3.895, 5.976], [3.855, 1.573, 9.912], [4.873, 5.066, 11.935], [4.686, 1.902, 11.262], [9.232, 0.253, 6.025], [8.494, 5.271, 10.865], [7.859, 0.352, 17.037], [0.744, 7.982, 7.586], [3.233, 3.182, 7.795], [9.786, 8.64, 7.497], [1.105, 7.62, 9.097], [7.53, 5.58, 7.818], [8.826, 3.444, 6.604], [0.48, 1.343, 7.642], [0.002, 1.269, 6.083], [3.533, 9.895, 5.233], [1.958, 5.706, 10.562], [3.462, 3.5, 6.196], [7.404, 2.807, 6.132], [4.726, 8.61, 7.197], [8.807, 0.345, 8.644], [3.287, 2.171, 5.289], [0.47, 7.609, 11.647], [3.953, 1.818, 8.344], [0.696, 2.449, 12.49], [2.821, 0.724, 5.836], [4.497, 3.513, 11.624], [9.991, 2.781, 5.676], [6.274, 1.756, 10.981], [9.069, 2.975, 8.146], [6.943, 8.983, 12.529], [6.768, 6.92, 7.396], [9.789, 1.638, 8.703], [0.836, 6.633, 6.656], [0.372, 2.93, 13.983], [7.237, 9.408, 7.15], [4.198, 0.864, 12.404], [10.457, 1.896, 10.111], [7.696, 3.877, 11.169], [3.229, 7.18, 5.582], [1.272, 0.677, 5.322], [10.083, 5.077, 11.102], [8.739, 1.626, 12.055], [6.078, 8.348, 9.429], [9.517, 7.03, 17.417], [1.653, 10.281, 18.812], [9.418, 0.018, 17.298], [10.357, 5.263, 23.294], [2.3, 5.268, 23.333], [7.868, 3.52, 21.525], [7.5, 6.193, 13.99], [1.152, 0.013, 22.914], [9.124, 6.232, 15.064], [10.394, 3.512, 21.337], [2.301, 8.762, 23.333], [4.879, 9.978, 14.757], [5.101, 5.274, 23.275], [10.236, 0.18, 19.205], [3.732, 8.767, 21.799], [9.992, 3.541, 19.156], [2.74, 8.886, 17.968], [6.391, 8.56, 18.901], [5.103, 1.774, 23.277], [4.11, 7.188, 17.339], [10.394, 7.014, 21.337], [5.142, 7.019, 21.317], [2.992, 3.472, 17.589], [7.019, 9.831, 16.052], [8.985, 5.27, 21.821], [1.742, 6.088, 15.994], [8.984, 1.77, 21.821], [1.152, 7.015, 22.916], [7.87, 7.022, 21.526], [6.392, 0.022, 22.909], [5.101, 8.772, 23.273], [0.869, -0.084, 15.248], [1.153, 3.514, 22.916], [2.614, 0.014, 21.515], [5.141, 3.518, 21.32], [3.939, 1.336, 19.434], [6.654, 6.863, 16.017], [9.096, 5.362, 19.681], [6.394, 3.521, 22.908], [7.213, 4.439, 15.498], [10.453, 1.691, 14.99], [7.541, 5.272, 23.338], [1.3, 8.872, 16.452], [2.616, 3.518, 21.518], [10.357, 8.77, 23.293], [5.36, 8.385, 16.02], [10.229, 8.85, 14.354], [2.303, 1.764, 23.333], [3.904, 8.732, 19.689], [6.394, 7.022, 22.906], [6.577, 5.671, 18.538], [9.07, 1.778, 19.727], [7.884, 5.724, 17.168], [10.617, 7.295, 15.718], [2.329, 1.092, 16.458], [3.733, 1.767, 21.801], [7.544, 1.774, 23.343], [7.866, 0.024, 21.527], [2.649, 5.481, 17.965], [7.541, 8.773, 23.339], [3.732, 5.269, 21.801], [5.39, 10.329, 19.171], [2.613, 7.017, 21.514], [8.984, 8.773, 21.82], [9.569, 8.773, 19.658], [0.957, 4.963, 18.833], [6.96, 0.704, 18.31], [5.14, 0.02, 21.32], [10.361, 1.764, 23.29], [10.392, 0.01, 21.334], [10.368, 6.919, 19.284], [6.341, 0.834, 14.641], [4.486, 9.792, 17.351], [2.81, 5.892, 14.261], [2.508, 1.637, 18.365], [3.563, 7.746, 10.074], [9.066, 3.924, 17.309], [3.642, 5.889, 12.493], [3.79, 9.53, 13.213], [5.271, 6.98, 19.233], [5.923, 5.054, 13.205], [8.722, 3.192, 15.642], [2.13, -0.238, 13.844], [4.957, 2.222, 15.253], [3.84, 5.559, 19.558], [0.803, 2.099, 18.751], [9.969, 8.874, 12.392], [7.798, 1.621, 15.933], [6.831, 10.492, 12.983], [6.77, 2.577, 13.448], [1.712, 7.292, 18.613], [3.746, 7.78, 14.475], [5.707, 3.827, 14.603], [3.117, 2.795, 15.746]]}, "run_times": ["melt and quench of 2 cells with the learned potential PET-MAD, 64 runs (166 atoms): 2,485 to 5,979 s each on 4 vCPUs (AMD EPYC, Intel Xeon).", "r²SCAN relaxation, 128 runs (166 atoms): 150 to 1,558 s each on 16 vCPUs (AMD EPYC, Intel Xeon).", "HSE06 single point, 4 runs (166 atoms): 434 to 637 s each on 16 vCPUs (AMD EPYC)."]}